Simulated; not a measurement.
{"formula": "Cs3Sn2Br5Cl2", "space_group": "I4/mmm", "property": "band gap", "method": {"name": "HSE06, without phonons or spin–orbit coupling, but for the values that name the coupling", "program": "dft", "known_error": "In our tests on 31 oxides and halides of Zn, Cd, Ga, In, Ge, Sn or Sb, HSE06's gap was nearly always narrower than the measured one, by 0.55 eV on average."}, "notes": ["The change that spin–orbit coupling makes to the gap is from HSE06 made self-consistent with it.", "If this is a halide perovskite, its gap with the coupling is far too narrow: in our tests by 0.5 eV with germanium, and in static cubic cells by 1.1 to 2.1 with tin and 1.5 with lead.", "Coordinates of k are in the reciprocal axes of the conventional cell."], "structure": {"cell": {"a": 5.774, "c": 28.54}, "sites": [["Cs", "2a", 0, 0, 0], ["Cs", "4e", 0, 0, 0.1827], ["Sn", "4e", 0, 0, 0.3962], ["Br", "2b", 0, 0, 0.5], ["Br", "8g", 0, 0.5, 0.0994], ["Cl", "4e", 0, 0, 0.3008]], "relaxed_in": "r²SCAN+rVV10", "starting_structure": "a calculated one from the Alexandria database"}, "values": {"band_gap_eV": 1.3, "gap_type": "direct", "valence_top_at": "zone-boundary point k = (0.5, 0.5, 0)", "conduction_bottom_at": "zone-boundary point k = (0.5, 0.5, 0)", "least_direct_gap_eV": 1.3, "band_gap_with_spin_orbit_eV": 1.08, "least_direct_gap_with_spin_orbit_eV": 1.08}, "ground_state": {"method": "r²SCAN+rVV10", "program": "dft", "energy_above_hull_meV_per_atom": 28, "band_gap_eV": 1.0, "band_gap_with_spin_orbit_eV": 0.8, "magnetic_order": "none"}, "run_times": {"this_property": ["HSE06 single point with band energies, 2 runs (12 atoms): 17 s (9 k-points, bands at 1 k-point) and 31 s (49 k-points, bands at 2 k-points) on 16 vCPUs (Intel Xeon).", "HSE06+SOC single point with band energies (12 atoms, 9 k-points, bands at 1 k-point): 22 s on 16 vCPUs (AMD EPYC).", "Together these used 19 vCPU-minutes."]}}